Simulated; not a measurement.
{"step": "SiH2Cl2* → SiH2Cl* + Cl*", "face": "IrSi(011)", "about": "Part of a network of reactions for the thermal atomic layer deposition of IrSi on itself. The slab was cut from the crystal at rev-vdW-DF2's lattice (a = 5.556, b = 3.295, c = 6.265 Å), and is 7.4 Å thick, with its lowest 50% of atoms held and Si outermost. In rev-vdW-DF2 it had the lowest surface energy, by only 1 to 3%, of 38 endings of 9 low-index faces that aren't polar, each in its smallest cell, at chemical potentials midway between those of the film's equilibria with its two neighbouring solids. In rev-vdW-DF2's tests of this slab with Cl, CO and an adatom, a finer k-mesh than the energies' moved an energy of adsorption by up to 0.03 eV (1.6%), and more held layers by 0.07 eV (4.1%), where the percentages are of those energies' mean size.", "method": "Plane-wave PAW DFT in our DFT code. rev-vdW-DF2 made the structures and vibrations, from starts that learned potentials proposed, and r²SCAN+rVV10, optB88-vdW and RPBE are single points on those structures. optB88-vdW is close kin to rev-vdW-DF2, so their agreement shows little, and RPBE has no dispersion, so it binds large fragments too weakly. A star marks what is adsorbed. Each fragment is alone in its cell on a clean face, where a film that grows is crowded and rough. Energies are electronic, with no zero-point energy unless they say so. The slab is Ir48Si48, with its lowest 48 atoms held, in a cell of 1.57 nm² by 25 Å, with a dipole correction. Its k-mesh is 2×2 shifted for structures and 2×2 shifted for energies, which are extrapolated from a Gaussian smearing of 0.2 eV. Each energy had a search for lower electronic states. rev-vdW-DF2's also tested for a magnet, and the other methods have spin only where it found one. Wavenumbers are with the slab held still, so by the reduced mass the stretch of a bond to one of its atoms is too low, by up to about half where that atom is much the lighter. Reactants and products are each at their lowest found, and apart, from runs that aren't among those timed here. For a metal complex that any cycle doses, a whole silane, H2, O2, O3 and N2O, that is only among the forms in which it lands from the gas. Free molecules and solids were relaxed in rev-vdW-DF2 too, in cells and meshes of their own, and each method has one cutoff for them and the slab. Atoms count as bonded within 1.22 times the sum of their covalent radii plus 0.1 Å, and hollows of different stacking aren't told apart.", "search": "The learned potential PET-MAD began 18 scans and 40 guesses with the bonds half made, and refined the lowest. Another learned potential climbed from 32 copies of the lowest tops. DFT tried 3 of the lowest paths, and a lower one may exist. Moves between sites and conformers are taken to be faster than the step. One calculator jumped between all these structures, which is the likely cause of any warning on its trajectory's energy.", "known_errors": ["Against 15 barriers of small molecules on Ru, Rh, Ir and NiAl, derived from measurements (three are those of functionals that match molecular beams, one of them RPBE), the mean absolute error was 0.41 eV (46% of the mean size) in rev-vdW-DF2, 0.50 (55%) in r²SCAN+rVV10, 0.35 (39%) in optB88-vdW and 0.16 (18%) in RPBE. On average rev-vdW-DF2 put the 7 from the gas 0.56 eV (77%) too low, the 5 splittings on the surface 0.29 eV (31%) too low and the 3 recombinations 0.28 eV (22%) too high. In rev-vdW-DF2, 29 differences between them of over 0.2 eV (0.87 on average) were 58% off, and 86% had the right sign. So rev-vdW-DF2 missed our pass mark (0.2 eV and 25%, with differences under 50% off and 85% right in sign). RPBE met it. Trends between faces are barely tested. No measured case had a halogen, a precursor or a large ligand, or was on Mo or a silicide.", "A random 162 steps were searched again on PET-MAD alone, about three times as hard and from another seed. In rev-vdW-DF2 its top was over 0.1 eV lower (about 14% of a typical barrier) in 24, and that much higher in 11. Only 10 of the lower ones were converged saddles that lead to the products, and those were at most 0.5 eV lower.", "As a test of the program alone, VASP made r²SCAN+rVV10 single points on the same structures for 1099 steps of smaller fragments without spin. Its barriers differed from our DFT code's by a mean 0.004 eV (0.6% of their mean size), and by at most 0.03."], "outcome": "In DFT a rough band between a minimum of the reactants and one of the products showed no saddle above both, so the top is the highest minimum on it.", "top_above_the_reactants_eV": {"rev-vdW-DF2": 0.02, "r²SCAN+rVV10": 0.03, "optB88-vdW": 0.01, "RPBE": -0.01, "range": "0.04 eV, of values near zero (0.02 eV without RPBE)"}, "top_above_the_free_molecule_eV": {"rev-vdW-DF2": -0.42, "r²SCAN+rVV10": -0.48, "optB88-vdW": -0.48, "RPBE": 0.23, "range": "0.71 eV, 176% of their mean size (0.06 eV without RPBE)", "signs": "differ, but only by RPBE's"}, "reaction_energy_eV": {"rev-vdW-DF2": -1.77, "r²SCAN+rVV10": -2.05, "optB88-vdW": -1.59, "RPBE": -1.56, "range": "0.49 eV, 28% of their mean size (0.46 eV without RPBE)", "signs": "agree"}, "rates": {"about": "By transition-state theory, at kT/h over the highest in free energy of the top and the two sides, with no tunnelling, diffusion or count of equivalent paths. Where two fragments meet, a constant is per site, and is to be multiplied by both coverages. The adsorbate's atoms vibrate harmonically on a rigid slab, with imaginary modes and those under 50 cm⁻¹ raised to that, which understates the entropy of what is loosely bound.", "°C": [200, 300, 400], "forward": {"rev-vdW-DF2_zero_point_change_to_the_top_eV": 0.0, "rev-vdW-DF2_prefactor_over_the_top_at_300_°C_per_s": "2.1e+13", "log10_rate_constant_per_s": {"rev-vdW-DF2": [13.0, 13.1, 13.1], "r²SCAN+rVV10": [12.9, 13.0, 13.1], "optB88-vdW": [13.0, 13.1, 13.1], "RPBE": [13.0, 13.1, 13.1], "range": [0.1, 0.1, 0.0], "range_without_RPBE": [0.1, 0.1, 0.0]}}, "backward": {"rev-vdW-DF2_zero_point_change_to_the_top_eV": 0.02, "rev-vdW-DF2_prefactor_over_the_top_at_300_°C_per_s": "2.7e+14", "log10_rate_constant_per_s": {"rev-vdW-DF2": [-5.0, -1.5, 0.9], "r²SCAN+rVV10": [-8.1, -4.1, -1.3], "optB88-vdW": [-3.1, 0.0, 2.2], "RPBE": [-2.7, 0.3, 2.4], "range": [5.4, 4.4, 3.7], "range_without_RPBE": [5.0, 4.1, 3.5]}}, "from_the_gas": {"about": "Of an ideal gas that is trapped at every collision, and then either leaves or takes this step, on 15 sites a nm².", "collisions_per_site_and_s_at_10_Pa": [8000.0, 7300.0, 6700.0], "log10_chance_per_collision": {"rev-vdW-DF2": [0.0, -0.1, -0.1], "r²SCAN+rVV10": [0.0, 0.0, -0.1], "optB88-vdW": [0.0, 0.0, -0.1], "RPBE": [-6.0, -5.3, -4.7], "range": [6.0, 5.3, 4.6], "range_without_RPBE": [0.0, 0.1, 0.0]}}}, "in_rev-vdW-DF2": {"apart": {"SiH2Cl2*": "no bond to the slab", "Cl*": "Cl to 1 Si", "SiH2Cl*": "Si to 2 Ir; H to 1 Ir; Cl to 1 Si"}, "along_the_path": {"before": {"eV_against_the_top_on_the_structures_mesh": 0.0, "parting_Cl1–Si2_Å": 2.07, "bonded": "no bond to the slab"}, "top": {"eV_against_the_top_on_the_structures_mesh": 0.0, "parting_Cl1–Si2_Å": 2.07, "bonded": "no bond to the slab"}, "after": {"eV_against_the_top_on_the_structures_mesh": -1.36, "parting_Cl1–Si2_Å": 3.91, "bonded": "Cl to 1 Si; Si to 2 Ir; H to 1 Ir"}}, "at_the_top": {"bonds_to_the_slab_Å": "none, and the nearest contact is 2.22 Å", "own_bonds_Å": {"Cl1–Si2": 2.07, "Si2–H3": 1.48, "Si2–H4": 1.51, "Si2–Cl5": 2.05}, "bader_charge_e": -0.01, "bader_charges_e": {"Cl1": -0.73, "Si2": 2.69, "H3": -0.62, "H4": -0.6, "Cl5": -0.74}, "work_function_eV": {"clean": 4.95, "with_it": 4.78}, "largest_move_of_a_slab_atom_Å": 0.05, "wavenumbers_cm-1": "11 24 31 50 66 93 174 479 545 552 661 796 871 1926 2196", "structure_Å": "Cl1 0.00 0.00 3.01; Si2 2.01 -0.49 2.93; H3 2.71 0.35 3.93; H4 2.50 -0.27 1.52; Cl5 2.27 -2.47 3.42"}}, "notes": ["SiH2Cl2* is taken as it lands from the gas, with no full bond from its Si to the slab. A form with one may be much lower, and may be the one in which it lands on another face.", "Past the top further bonds part, to give SiHCl* + Cl* + H*, so the path doesn't end at the equation's products, and any backward rate follows only from detailed balance.", "In RPBE the reactant lies above the free molecule at this structure, so that method's rates here mean little."], "run_times": ["a search for a fragment's poses with the learned potential PET-MAD (101 atoms): 698 s on 16 vCPUs (AMD EPYC).", "a search for a step's saddles with the learned potential PET-MAD (101 atoms): 1,164 s on 16 vCPUs (Intel Xeon).", "rev-vdW-DF2 search for a saddle and its ends in our DFT code, with the learned potential PET-MAD choosing the steps, 2 runs (101 atoms): 558 to 2,066 s each on 16 vCPUs (AMD EPYC).", "rev-vdW-DF2 relaxation of a slab in our DFT code (96 atoms): 55 s on 16 vCPUs (AMD EPYC).", "rev-vdW-DF2 single point on a slab in our DFT code, with a search for lower electronic states, 3 runs (96 to 101 atoms): 29 to 266 s each on 16 vCPUs (AMD EPYC).", "r²SCAN+rVV10 single point on a slab in our DFT code, with a search for lower electronic states, 2 runs (96 to 101 atoms): 116 to 143 s each on 16 vCPUs (AMD EPYC).", "optB88-vdW single point on a slab in our DFT code, with a search for lower electronic states, 2 runs (96 to 101 atoms): 31 to 41 s each on 16 vCPUs (AMD EPYC).", "RPBE single point on a slab in our DFT code, with a search for lower electronic states, 2 runs (96 to 101 atoms): 21 to 28 s each on 16 vCPUs (AMD EPYC).", "searches for saddles and their ends with a learned potential, and not DFT (101 atoms): 26 s on one shared H100.", "rev-vdW-DF2 force constants of an adsorbate by finite differences in our DFT code (101 atoms): 507 s on 16 vCPUs (AMD EPYC)."]}